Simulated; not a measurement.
{"formula": "La6CuSe5", "space_group": "C2/m", "property": "Bader charges", "method": {"name": "r²SCAN+rVV10, with Bader's analysis of the density", "program": "our DFT code", "known_error": "In our tests on over 100 crystals, our DFT code's and VASP's mean charges of an element differed by 0.01 e in the median, and by about 0.3 e at most, in perchlorates, where our DFT code's match a calculation with all the electrons."}, "notes": ["A Bader charge is not an oxidation state: in a salt it's usually smaller, and in an alloy it also counts how the atoms share the space.", "Our own script averages the atoms' charges, and gives any maximum of the density on a bond between two like atoms of a non-metal or metalloid to those atoms.", "Electrons between the atoms, as in an electride, count as an atom's unless the density has a maximum there."], "values": {"mean_charges_e": {"La": 1.52, "Cu": -1.68, "Se": -1.48}, "mean_basin_volumes_Å3": {"La": 23.8, "Cu": 31.7, "Se": 32.6}}, "structure": {"cell": {"a": 7.457, "b": 12.897, "c": 7.449, "beta": 109.54}, "sites": [["La", "4i", 0.2462, 0, 0.7519], ["La", "8j", 0.2459, 0.1645, 0.2461], ["Cu", "2a", 0, 0, 0], ["Se", "2d", 0, 0.5, 0.5], ["Se", "4g", 0, 0.3342, 0], ["Se", "4h", 0, 0.1702, 0.5]], "relaxed_in": "r²SCAN+rVV10", "starting_structure": "a calculated one from the Alexandria database"}, "ground_state": {"method": "r²SCAN+rVV10", "program": "our DFT code", "energy_above_hull_meV_per_atom": 20, "magnetic_order": "none"}, "run_times": {"this_property": ["Our DFT code, r²SCAN+rVV10 single point with Bader charges (12 atoms, 256 k-points): 33 s on 16 vCPUs (AMD EPYC)."]}}